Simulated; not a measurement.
{"formula": "CoNi9Sb2", "space_group": "P4/mmm", "property": "relaxed structure and formation energy", "method": {"name": "r²SCAN", "program": "dft", "known_error": "On magnetic metals in our tests, it missed measured formation enthalpies by 0.08 eV per atom and volumes by 2% on average. Its competing phases and elements may have used any of our builds. Put on one zero, their energies agreed within 0.13 meV per atom in nine of ten, but about one magnetic run in fifty ended in another state."}, "notes": ["A learned potential took the relaxation's first steps, and DFT finished it. No distortion of lower symmetry was looked for, except any that an order of spins or orbitals brings, so the crystal may be unstable against one.", "The values with spin–orbit coupling rest on a further run, with no atom moved and the spins started along c. All the others leave it out.", "The hull is built from a list of measured and predicted phases of these elements, in the same method. Most of those were relaxed by a learned potential and then loosely by DFT, which in a few left the potential's cell as it was.", "In our tests the cohesive energies of 22 transition metals missed by 0.4 eV per atom on average, and a compound carries its elements' errors in proportion.", "The states at the Fermi level are averaged over about 0.1 eV.", "A label such as Ni1 counts that element's sites, in the structure's order.", "Our list of phases has no other structure of this formula, so none was compared.", "r²SCAN puts the magnetic metals Cr, Fe and Co too low in energy beside many of their compounds, so one that has been made can seem unstable, most of all where that element is among its competing phases. In our tests, the formation energies of CoSb, Co₂P, Zr₂Co, HfCo₂, FeGe, FeSi and Cr₃Si lay about 0.1 to 0.2 eV per atom above measured ones, but those of Pt's alloys with Cr or Fe (CrPt₃, FePt, FePt₃ and Fe₃Pt) lay about as far below.", "r²SCAN can give a metal moments that are too large, or that the real one lacks, and can choose the wrong order."], "caution": "Some of these results are doubtful; see the notes after them.", "values": {"formation_energy_eV_per_atom": -0.038, "energy_above_hull_meV_per_atom": 52, "cohesive_energy_eV_per_atom": 4.35, "band_gap_eV": 0.0, "states_at_fermi_level_per_eV_per_atom": 0.94, "unenhanced_sommerfeld_coefficient_mJ_per_K2_per_mol_of_atoms": 2.21, "density_g_per_cm3": 9.61, "volume_Å3_per_atom": 11.96, "magnetic_order": "ferromagnetic", "kind_of_order_is_decided_in_this_method": false, "net_moment_μB_per_formula_unit": 3.94, "formation_energy_with_spin_orbit_eV_per_atom": -0.036, "band_gap_with_spin_orbit_eV": 0.0, "states_at_fermi_level_with_spin_orbit_per_eV_per_atom": 0.94, "dimensions_of_bonding": 3, "is_polar": false, "nearest_neighbours_Å": {"Co–Ni": 2.46, "Ni–Ni": 2.46, "Ni–Sb": 2.58}, "neighbours": {"Co": "12 Ni (8 at 2.46 and 4 at 2.58 Å) [cuboctahedron]", "Ni1": "8 Ni at 2.46 Å and 4 Co at 2.58 Å [cuboctahedron]", "Ni2": "8 Ni at 2.58 Å and 4 Sb at 2.63 Å [cuboctahedron]", "Ni3": "8 Ni (4 at 2.58 and 4 at 2.65 Å) and 4 Sb at 2.58 Å [cuboctahedron]", "Ni4": "2 Co at 2.46 Å, 8 Ni (2 at 2.46, 4 at 2.58 and 2 at 2.65 Å) and 2 Sb at 2.59 Å [cuboctahedron]", "Sb": "12 Ni (4 at 2.58, 4 at 2.59 and 4 at 2.63 Å) [cuboctahedron]"}, "shortest_distances_of_other_pairs_Å": {"Co–Sb": 3.5, "Co–Co": 3.65, "Sb–Sb": 3.65}, "lowest_mixture_of_other_formulas": [{"formula": "CoNi8", "space_group": "I4/mmm", "share_of_atoms": 0.643, "formation_energy_eV_per_atom": -0.007, "structure_is_from": "Alexandria"}, {"formula": "NiSb", "space_group": "P6_3/mmc", "share_of_atoms": 0.333, "formation_energy_eV_per_atom": -0.255, "structure_is_from": "the Materials Project"}, {"formula": "CoNi", "space_group": "Pmma", "share_of_atoms": 0.024, "formation_energy_eV_per_atom": -0.024, "structure_is_from": "our own calculations"}], "energy_above_that_mixture_meV_per_atom": 52}, "structure": {"cell": {"a": 3.648, "c": 10.787}, "sites": [["Co", "1a", 0, 0, 0], ["Ni", "1c", 0.5, 0.5, 0], ["Ni", "2e", 0, 0.5, 0.5], ["Ni", "2h", 0.5, 0.5, 0.3309], ["Ni", "4i", 0, 0.5, 0.1531], ["Sb", "2g", 0, 0, 0.3241]], "relaxed_in": "r²SCAN", "before_relaxation": {"source": "a calculated one from the Alexandria database", "space_group": "P4/mmm", "cell": {"a": 3.68, "c": 10.91}, "sites": [["Co", "1a", 0, 0, 0], ["Ni", "1c", 0.5, 0.5, 0], ["Ni", "2e", 0, 0.5, 0.5], ["Ni", "2h", 0.5, 0.5, 0.3298], ["Ni", "4i", 0, 0.5, 0.1524], ["Sb", "2g", 0, 0, 0.3244]]}}, "notes_on_the_results": {"notes": ["The formation energy is relative to ferromagnetic fcc Co (lower in r²SCAN than its usual form), ferromagnetic fcc Ni and rhombohedral Sb.", "The magnetic order is undecided, since the lowest states are too close to rank with confidence."]}, "run_times": {"relaxation_and_ground_state": ["The learned potential PET-OMat, first guess at the structure, which DFT may not use (12 atoms): 11 s on 4 vCPUs (AMD EPYC).", "r²SCAN single point, 7 runs (12 atoms): from 11 s (324 k-points, light settings) to 31 s (392 k-points, spin-polarised, light settings) on 4 vCPUs (AMD EPYC), summing to 3.1 min.", "r²SCAN single point, 11 runs (spin-polarised): from 20 s (12 atoms, 784 k-points) to 87 s (48 atoms, 96 k-points, light settings) on 16 vCPUs (AMD EPYC), summing to 9.1 min.", "r²SCAN relaxation, 2 runs (spin-polarised, 5 steps): 18 s (12 atoms, 256 k-points) and 35 s (24 atoms, 128 k-points) on 16 vCPUs (AMD EPYC).", "r²SCAN single point (12 atoms, 324 k-points, spin-polarised, light settings): 1.8 min on 4 vCPUs (AMD EPYC).", "r²SCAN single point (24 atoms, 162 k-points, spin-polarised, light settings): 51 s on 16 vCPUs (AMD EPYC).", "r²SCAN single point with band energies (12 atoms, 784 k-points, bands at 156 k-points, spin-polarised): 30 s on 16 vCPUs (AMD EPYC).", "r²SCAN single point with density of states (12 atoms, 128 k-points, 1,024-point k-mesh for the density of states, spin-polarised): 15 s on 16 vCPUs (AMD EPYC).", "r²SCAN+SOC single point with density of states (12 atoms, 128 k-points, 1,024-point k-mesh for the density of states): 44 s on 16 vCPUs (AMD EPYC).", "Together these used 3.6 vCPU-hours."]}}